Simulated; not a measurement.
{"formula": "CuNb2Se4", "space_group": "P3m1", "property": "optical response and colour of a metal", "method": {"name": "r²SCAN+rVV10", "program": "dft", "known_error": "In our tests on 21 metals, its reflectance near 633 nm missed the measured one by 4 percentage points in the median, but by 19 to 28 in copper, TiN and AuAl₂, and in an earlier test by 38 in VN."}, "notes": ["The spectrum is that of independent particles, without local fields or spin–orbit coupling. The free electrons' damping isn't calculated, but taken as 0.1 eV. The transitions between bands are smeared by 0.1 eV, and their lifetimes, which would smooth peaks and dips, are left out.", "A reflectance is a flat surface's at normal incidence, and the colour is that of its mirror reflection in daylight. They and ε are means over polarisations. The film is free-standing and has that mean ε, and the sunlight is AM1.5G. The sphere is far smaller than the wavelength, and a value for a range is a mean over photon energy.", "Local fields would change ε most for light polarised perpendicular to its layers.", "The lowest plasmon is taken as the first energy at which ε₁ rises through zero with an ε₂ under 2, or under 5 if that zero is sharp. The strongest peak of energy loss can lie far higher."], "values": {"unscreened_plasma_energy_of_free_electrons_eV": 2.28, "least_unscreened_plasma_energy_over_polarisations_eV": 0.57, "polarisation_of_plasmon_and_onset": "across c", "lowest_plasmon_eV": 0.75, "interband_onset_eV": null, "width_of_clear_window_above_plasmon_eV": 0.73, "reflectance_percent": {"450 nm": 43, "550 nm": 39, "633 nm": 36, "650 nm": 37}, "permittivity_at_633_nm": {"ε1": 12, "ε2": 7.6}, "interband_ε2": {"0.5 eV": 2.0, "0.75 eV": 8.0, "1 eV": 1.7, "1.25 eV": 0.46, "1.5 eV": 1.5, "2 eV": 6.9, "3 eV": 10, "5 eV": 12}, "colour_CIELAB": {"L*": 68, "a*": -2, "b*": -5, "C*": 5}, "sunlight_absorbed_by_an_opaque_piece_percent": 64, "daylight_through_a_10_nm_film_percent": 38, "width_of_hyperbolic_range_eV": 0.2, "absorption_of_a_small_sphere_in_water_um2_per_um3": {"400 to 700 nm": 8.0, "700 to 1350 nm": 1.8}, "mean_interband_ε2_from_800_to_2500_nm": 3.2}, "structure": {"cell": {"a": 3.511, "c": 13.301}, "sites": [["Cu", "1a", 0, 0, 0], ["Nb", "1a", 0, 0, 0.2233], ["Nb", "1b", "1/3", "2/3", 0.7034], ["Se", "1a", 0, 0, 0.5821], ["Se", "1a", 0, 0, 0.8271], ["Se", "1b", "1/3", "2/3", 0.097], ["Se", "1b", "1/3", "2/3", 0.3457]], "relaxed_in": "r²SCAN+rVV10", "starting_structure": "a calculated one from the Materials Project"}, "ground_state": {"method": "r²SCAN+rVV10", "program": "dft", "energy_above_hull_meV_per_atom": 34, "magnetic_order": "none"}, "notes_on_the_results": {"notes": ["The free electrons' plasma energy is 2.28 eV (2.8 across c and 0.6 along c). The plasmon is given for light polarised across c, where the crystal conducts best. With the transitions between bands, the lowest plasmon lies at 0.75 eV, where that polarisation's ε₁ rises through zero and ε₂, with the free electrons' part, is 2.3. With such a loss a zero counts only if its width is under a fifth of its energy, and this one's width is 0.12 eV, which depends on the assumed damping. By axis, the lowest plasmons are: 0.75 eV across c and none under 8 eV (a zero at 0.94 eV is too damped) along c.", "Up to 8 eV, the mean ε₂ of the transitions between bands has local peaks of 11 at 0.7 eV, 15 at 2.7 eV, 14 at 4.1 eV and 13 at 4.8 eV. For light polarised across c, the ε₂ of the transitions between bands is already over 1 at 0.3 eV, the lowest energy that is looked at, so no onset is given. But it falls under 1 higher up. Counting only energies below 5 eV, it stays there longest from 0.42 eV, and that stretch ends at 1.48 eV. It stays under 1 from the plasmon up to 1.48 eV, which is a clear window of 0.73 eV.", "At 633 nm, depending on the polarisation, it reflects 39% across c and 30% along c, a contrast of 8 points by the unrounded values.", "Between 0.5 and 5 eV, a small sphere of it in water absorbs with its most prominent peak at 0.68 eV, where its cross-section for each volume is 18 μm² per μm³ and ε is −3.0 + 2.8i for the polarisation that absorbs most. By 5 eV that cross-section has risen further, to 42. The sphere's plasmon needs ε₁ near −3.5 and a small ε₂.", "From 0.40 eV to 0.60 eV the crystal is hyperbolic: ε₁ is negative for one polarisation and positive for another, and in both larger in size than ε₂. The loss matters least at 0.48 eV, where ε is −21 + 6.8i across c and 20 + 4.1i along c. Its lower end is set by the positive ε₁, and just beyond it ε is 7.9 + 10i along c. Its upper end is set by the positive ε₁, and just beyond it ε is 25 + 25i along c.", "The remaining notes are on the crystal's structure and ground state.", "The crystal lies 34 meV per atom above another structure of this formula, one from our own calculations in space group Pmm2."]}, "run_times": {"this_property": ["r²SCAN+rVV10 single point with independent-particle optics (7 atoms, 576 k-points, 107 bands, k·p interpolation between the k-points): 1.9 min on 4 vCPUs (Intel Xeon)."]}}